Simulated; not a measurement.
{"formula": "Zn2AlO2N", "space_group": "Cmc2_1", "property": "point defect", "of": {"defect": "S on N's site"}, "method": {"name": "r²SCAN supercell at one k-point, searched from several starting structures in PBEsol, relaxed in VASP, given its energies by single points in our DFT code, corrected for its size, and set against HSE06's band edges", "program": "VASP 6.6.1 for the supercells' structures, with our DFT code for their energies, our DFT code for the band edges and the permittivity, and pydefect 0.10.1 for the correction", "known_error": "Twenty donors' levels were 0.15 eV from measured ones on average, but the seven deeper than 0.1 eV were 0.4 off and the worst 1.4; formation energies were 0.5 eV off for Schottky and Frenkel pairs, nearly all in halides, and a like calculation of neutral oxygen vacancies was 0.8 eV off. All those tests but the oxygen vacancies' had VASP's energies for the supercells, and not our DFT code's. The cells weren't relaxed again in our DFT code, which would usually change the energies only slightly."}, "notes": ["Charges from +1 to −1 were calculated, in a supercell of 72 atoms whose images lie 9.5 Å apart. There, at one mean-value k-point, away from Γ, VASP relaxed ten defect structures with PBEsol, and then, with r²SCAN, the best at each charge that the defect held. A relaxation stops, often at its first step in the second functional, once it is predicted to gain under 4 meV more in the first or 8 meV in the second, and that gain is counted. One that runs out of steps may have up to 50 meV left. The size correction (after Kumagai and Oba) uses a static permittivity of 8.0 to 10.1 by axis.", "The remaining notes are on the crystal's structure and ground state.", "The gap of an oxide of Zn, Cd, In or tetravalent Sn in r²SCAN is often half the real one."], "caution": "Some of these results are doubtful; see the notes after them.", "structure": {"cell": {"a": 9.463, "b": 5.531, "c": 5.169}, "sites": [["Zn", "8b", 0.1594, 0.1751, 0], ["Al", "4a", 0, 0.3406, 0.4963], ["O", "8b", 0.1551, 0.1761, 0.6045], ["N", "4a", 0, 0.3548, 0.1405]], "relaxed_in": "r²SCAN", "starting_structure": "a calculated one from the Alexandria database"}, "values": {"host_band_gap_eV": 3.31, "stable_charges": [1, 0], "further_charges_may_be_stable": true, "transition_levels": [{"charges": "+1/0", "above_valence_band_eV": 3.26, "below_conduction_band_eV": 0.05, "kind": "shallow donor"}], "formation_energy_with_fermi_level_at_valence_band_top_eV": {"+1": -0.04, "0": 3.22}, "formation_energy_with_fermi_level_in_mid_gap_eV": 1.61, "growth_for_these_energies": {"chemical_potentials_from_elements_at_0_K_eV": {"S": -1.96, "N": -0.07}, "in_equilibrium_with": ["the phases into which the crystal would decompose, in its place", "elemental Zn", "solid Zn₃N₂ from the Materials Project", "solid ZnS from the Materials Project"]}}, "ground_state": {"method": "r²SCAN", "program": "our DFT code", "energy_above_hull_meV_per_atom": 10, "magnetic_order": "none"}, "notes_on_the_results": {"notes": ["Aligned by the mean electrostatic potential, HSE06's valence-band top lies 0.75 eV below r²SCAN's, and its conduction-band bottom 0.25 eV above r²SCAN's, whose gap is 2.31 eV with the supercell's settings. Unless it is said below, a deep level stays put while those edges move, so its depth changes by that edge's shift.", "The formation energies and levels are from single points in our DFT code with r²SCAN, at the same k-point, on the structures that VASP relaxed: the perfect cell's and the defect's at a charge of +1. The elements' energies are our DFT code's too, as the chemical potentials are. The structures, the spins, the orbitals that decide which states count and the band masses are VASP's. So are r²SCAN's own gap and band edges above.", "The level (+1/0) is shallow: no deeper state of its electron was found by a search that began in PBEsol, and a hydrogen-like model with a calculated band mass of 0.28 free-electron masses binds it by roughly 0.049 eV.", "At a charge of +1, it has 2 Al at 2.22 Å and 2 Zn at 2.23 Å, where N had 2 Al at 1.84 Å and 2 Zn at 1.95 Å.", "By these energies the crystal can't form from N₂ and O₂ at 1000 K and 1 bar (−1.03 eV for N and −1.10 eV for O), so, of the growths that its competing phases allow, the one that needs the least of those gases is taken, whether or not it is the best. These energies put the crystal 10 meV per atom above its competing phases of other formulas, which is within the functional's error, so it is taken as level with them, which narrows the chemical potentials' range or fixes them.", "At a charge of −1 the extra electrons spread widely from each of the search's usual starting structures that settled in PBEsol, whose conduction band lies too low. So four distorted starting structures were relaxed again at a k-point where that band lies 1.16 eV higher. None gave a settled structure with those electrons localised in the gap. A DX centre isn't ruled out.", "With the Fermi level less than 0.04 eV above the valence-band top its energy is below zero, so it would form until it had pushed the Fermi level back. The supercell's shape and volume were held, and the strain around this S reaches its images, so the formation energies may be too high or too low.", "Only the nearest neighbours are listed, so longer bonds may be left out. HSE06 often makes so wide a gap too narrow, by a few tenths of an eV or, in the widest, by over 2 eV, so levels may lie further from one edge or both than is given, and one just inside the true gap may be missed. The edges' error also passes into the formation energies of charged states, and of those with a shallow or localised carrier."]}, "run_times": {"this_property": ["Our DFT code, r²SCAN single point, 3 runs: from 8 s (12 atoms, 72 k-points) to 22 s (72 atoms, 1 k-point) on 4 vCPUs, summing to 52 s.", "Our DFT code, HSE06 single point with band energies (12 atoms, 105 k-points, bands at 4 k-points): 80 s on 16 vCPUs (AMD EPYC).", "Our DFT code, r²SCAN single point with band energies (12 atoms, 126 k-points, bands at 4 k-points): 25 s on 4 vCPUs (Intel Xeon Platinum 8259CL).", "Our DFT code, r²SCAN DFPT Γ-point phonons, permittivity and Born charges with their ground state (12 atoms, 120 k-points, further k-points of its own for the field's response): 38 s on 16 vCPUs (AMD EPYC).", "pydefect, finite-size charge corrections, 9 runs: 2 s each on 4 vCPUs, summing to 18 s.", "Its runs, timed or not, include those on the perfect crystal, and any on an element, but not those behind its hull of competing phases."]}}